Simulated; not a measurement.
{"formula": "Y2Al3Ge", "space_group": "Pmm2", "property": "electric field gradients and quadrupole couplings", "method": {"name": "r²SCAN", "program": "dft", "known_error": "In our tests on 74 crystals, 83 quadrupole couplings of various elements lay typically 10% from the measured ones, and within 25% four times in five, though small ones can be far off."}, "notes": ["The gradients are for atoms at rest. Vzz is the tensor's principal value of largest size. A coupling is the size of eQVzz/h, for the isotope's tabulated quadrupole moment Q (Stone, IAEA, INDC(NDS)-0833, 2021). A site's number counts its element's sites in the structure's order."], "caution": "Some of these results are doubtful; see the notes after them.", "structure": {"cell": {"a": 4.049, "b": 4.28, "c": 7.416}, "sites": [["Y", "1a", 0, 0, 0], ["Y", "1b", 0, 0.5, 0.4901], ["Al", "1c", 0.5, 0, 0.3282], ["Al", "1c", 0.5, 0, 0.6637], ["Al", "1d", 0.5, 0.5, 0.8301], ["Ge", "1d", 0.5, 0.5, 0.1607]], "relaxed_in": "r²SCAN", "starting_structure": "a calculated one from the Alexandria database"}, "values": {"sites": {"Y1": {"Vzz_1e21_V_per_m2": -1.55, "asymmetry": 0.29}, "Y2": {"Vzz_1e21_V_per_m2": -1.23, "asymmetry": 0.92}, "Al1": {"Vzz_1e21_V_per_m2": 1.07, "asymmetry": 0.22, "Vzz_axis": "along b", "isotope": "27Al", "quadrupole_coupling_size_MHz": 3.81, "highest_NQR_line_MHz": 1.13}, "Al2": {"Vzz_1e21_V_per_m2": 1.28, "asymmetry": 0.13, "Vzz_axis": "along a", "isotope": "27Al", "quadrupole_coupling_size_MHz": 4.55, "highest_NQR_line_MHz": 1.36}, "Al3": {"Vzz_1e21_V_per_m2": -1.37, "asymmetry": 0.27, "Vzz_axis": "along b", "isotope": "27Al", "quadrupole_coupling_size_MHz": 4.87, "highest_NQR_line_MHz": 1.44}, "Ge": {"Vzz_1e21_V_per_m2": -2.92, "asymmetry": 0.57, "isotope": "73Ge", "quadrupole_coupling_size_MHz": 13.9, "highest_NQR_line_MHz": 2.25}}}, "ground_state": {"method": "r²SCAN", "program": "dft", "energy_above_hull_meV_per_atom": 54, "magnetic_order": "none"}, "notes_on_the_results": {"notes": ["By Löwdin's projections, Al1's p orbital along the axis of Vzz holds 0.67 electrons, and the two across it 0.82 each on average; Al2's p orbital along the axis of Vzz holds 0.85 electrons, and the two across it 0.81 each on average; Al3's p orbital along the axis of Vzz holds 0.80 electrons, and the two across it 0.78 each on average. These counts move charge from anions to cations, so they compare only between sites with like neighbours, and to about 0.03 electron. In our tests an imbalance of under 0.2 electron followed the gradient poorly.", "At Y1, Y2 and Ge, a coarser mesh of k-points may change the gradient by up to a quarter, or by 0.04 × 10²¹ V/m² where it is small.", "Where the asymmetry is near 1, Vzz's sign and axis say little."]}, "run_times": {"this_property": ["r²SCAN single point with electric field gradients (6 atoms, 3,120 k-points): 16 s on 16 vCPUs (AMD EPYC).", "r²SCAN single point with electric field gradients (6 atoms, 1,452 k-points): 34 s on 4 vCPUs (Intel Xeon).", "r²SCAN single point (6 atoms, 720 k-points): 23 s on 4 vCPUs (Intel Xeon).", "Together these used 8.1 vCPU-minutes."]}}